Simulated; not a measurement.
{"formula": "C14H12O4", "space_group": "P-1", "property": "refractive index and optical absorption", "method": {"name": "r²SCAN+rVV10 by independent particles, moved to HSE06's gap, without excitons, local fields, phonons or spin–orbit coupling", "program": "dft", "known_error": "In our tests on three crystals of molecules or rare-gas atoms the refractive index was 6 to 9% too high, partly because their relaxed cells are denser than the measured ones."}, "notes": ["Local fields, which are strong in a molecule or a molecular ion, would lower the index most along its bonds, and can halve the birefringence, though they hardly changed a carbonate's.", "The onsets rest on HSE06's gap, which is too narrow in such crystals, and leave out excitons, which lower a real edge and so take back much of that error, or reverse it. In our two tests, that gap lay 0.3 and 0.4 eV above the measured edge of absorption.", "Coordinates of k are in the reciprocal axes of the conventional cell.", "The remaining notes are on the crystal's structure and ground state.", "In a crystal of molecules, the gap in r²SCAN+rVV10 was typically 35 to 45% narrower than by G₀W₀ in our tests."], "values": {"refractive_index_at_long_wavelengths": 1.83, "electronic_permittivity": 3.34, "refractive_index_at_589_nm": 1.9, "refractive_index_at_589_nm_by_polarisation": {"at 34° from b": 1.62, "at 10° from a": 1.85, "at 37° from c": 2.2}, "birefringence_at_long_wavelengths": 0.472, "birefringence_at_589_nm": 0.58, "abbe_number": 13, "onset_of_direct_absorption_at_1_per_μm_eV": 3.44, "onset_above_band_gap_eV": 0.0, "onset_of_direct_absorption_at_10_per_μm_eV": 3.48, "direct_absorption_at_589_nm_per_μm": 0, "efficiency_of_an_ideal_solar_cell_0.5_μm_thick_by_direct_absorption_percent": 1.5}, "structure": {"cell": {"a": 5.654, "b": 9.14, "c": 10.836, "alpha": 97.67, "beta": 94.01, "gamma": 102.13}, "sites": [["C", "2i", 0.0344, 0.1486, 0.2817], ["C", "2i", 0.0684, 0.9625, 0.8188], ["C", "2i", 0.1023, 0.8218, 0.6198], ["C", "2i", 0.2222, 0.4782, 0.1384], ["C", "2i", 0.2802, 0.5702, 0.2525], ["C", "2i", 0.29, 0.2817, 0.9754], ["C", "2i", 0.3074, 0.0458, 0.8234], ["C", "2i", 0.3379, 0.9056, 0.6204], ["C", "2i", 0.3658, 0.3767, 0.0976], ["C", "2i", 0.3732, 0.5402, 0.7086], ["C", "2i", 0.424, 0.1584, 0.9363], ["C", "2i", 0.4381, 0.0164, 0.7221], ["C", "2i", 0.431, 0.6315, 0.8243], ["C", "2i", 0.485, 0.5617, 0.3309], ["H", "2i", 0.0406, 0.0149, 0.1052], ["H", "2i", 0.0305, 0.6831, 0.2285], ["H", "2i", 0.0936, 0.7038, 0.4537], ["H", "2i", 0.0624, 0.4838, 0.0801], ["H", "2i", 0.2193, 0.2132, 0.2842], ["H", "2i", 0.2188, 0.5481, 0.6468], ["H", "2i", 0.3051, 0.34, 0.5208], ["H", "2i", 0.3172, 0.7097, 0.8516], ["H", "2i", 0.4435, 0.8814, 0.5435], ["H", "2i", 0.3897, 0.7871, 0.0777], ["H", "2i", 0.3772, 0.9197, 0.2777], ["H", "2i", 0.444, 0.1016, 0.0182], ["O", "2i", 0.0017, 0.2945, 0.4739], ["O", "2i", 0.1167, 0.2994, 0.908], ["O", "2i", 0.1497, 0.6722, 0.2956], ["O", "2i", 0.4717, 0.3471, 0.5588]], "relaxed_in": "r²SCAN+rVV10", "starting_structure": "a measured one from the Crystallography Open Database"}, "ground_state": {"method": "r²SCAN+rVV10", "program": "dft", "energy_above_hull_meV_per_atom": 194, "magnetic_order": "none"}, "notes_on_the_results": {"notes": ["Every transition is moved up by 0.76 eV, which makes the least direct gap 3.44 eV, as in HSE06. That is also its band gap.", "The transition across r²SCAN+rVV10's least direct gap, at a point near k = (0.47, −0.14, 0.37), is weak: its Kane energy 2|p|²/m is 0.68 eV, as a mean over polarisations. The first transition at that point whose mean Kane energy is 1 eV or more lies 2.00 eV higher. But absorption is strong just above that gap, so the transition across the least direct gap doesn't describe the edge.", "Some polarisation reaches 1 per μm at 3.44 eV, and at 3.81 eV all of them do, a spread of 0.37 eV. The first polarisation lies at 33° from c and the last at 25° from b, 88° apart.", "Up to 10 eV, the mean ε₂, smoothed by 0.1 eV, has peaks of 3.0 at 3.9 eV, 3.5 at 5.5 eV, 4.5 at 6.1 eV and 1.5 at 7.4 eV.", "The remaining notes are on the crystal's structure and ground state.", "Its volume ends 6% smaller than in the measured structure from which it began. The calculation leaves out thermal and zero-point expansion."]}, "run_times": {"this_property": ["HSE06 single point with band energies (60 atoms, 20 k-points, bands at 8 k-points): 38 s on 32 vCPUs (Intel Xeon).", "r²SCAN+rVV10 single point with independent-particle optics (60 atoms, 36 k-points, 18-point k-mesh for the optics, 229 bands, k·p interpolation between the k-points): 33 s on 16 vCPUs (AMD EPYC).", "r²SCAN+rVV10 single point with independent-particle optics (60 atoms, 36 k-points, 1 k-point for the optics, 82 empty bands): 24 s on 16 vCPUs (AMD EPYC).", "Together these used 35 vCPU-minutes."]}}